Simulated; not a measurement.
{"formula": "Sr2YRuO6", "space_group": "Fm-3m", "property": "Bader charges", "method": {"name": "r²SCAN, with Bader's analysis of the density", "program": "our DFT code", "known_error": "In our tests on over 100 crystals, our DFT code's and VASP's mean charges of an element differed by 0.01 e in the median, and by about 0.3 e at most, in perchlorates, where our DFT code's match a calculation with all the electrons."}, "notes": ["A Bader charge is not an oxidation state: in a salt it's usually smaller, and in an alloy it also counts how the atoms share the space.", "Our own script averages the atoms' charges, and gives any maximum of the density on a bond between two like atoms of a non-metal or metalloid to those atoms.", "The remaining notes are on the crystal's structure and ground state.", "r²SCAN can choose the wrong magnetic order, or give one to a crystal that really has none."], "caution": "The crystal's structure or ground state is in some doubt; see the notes after the results.", "structure": {"cell": {"a": 8.223}, "sites": [["Sr", "8c", 0.25, 0.25, 0.25], ["Y", "4a", 0, 0, 0], ["Ru", "4b", 0.5, 0.5, 0.5], ["O", "24e", 0.265, 0, 0]], "relaxed_in": "r²SCAN", "starting_structure": "a guess, made by putting other elements into a known structure and scaling its cell"}, "values": {"mean_charges_e": {"Sr": 1.65, "Y": 2.18, "Ru": 2.19, "O": -1.28}, "mean_basin_volumes_Å3": {"Sr": 17.5, "Y": 11.3, "Ru": 9.4, "O": 13.9}}, "ground_state": {"method": "r²SCAN", "program": "our DFT code", "energy_above_hull_meV_per_atom": 38, "magnetic_order": "antiferromagnetic"}, "notes_on_the_results": {"notes": ["The remaining notes are on the crystal's structure and ground state.", "The crystal lies 38 meV per atom above another structure of this formula, one from the Materials Project in space group P2_1/c.", "Without a U, the gap in r²SCAN of a compound with moments on an open d shell can be several times too narrow.", "The ground state leaves out spin–orbit coupling, which is strong on Ru, and can change or remove the moments, and with them the order and any gap."]}, "run_times": {"this_property": ["Our DFT code, r²SCAN single point with Bader charges (20 atoms, 150 k-points, spin-polarised): 20 s on 16 vCPUs (AMD EPYC)."]}}